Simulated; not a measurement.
{"formula": "Ag2F", "space_group": "P-3m1", "property": "dilute substitutional solute", "of": {"solute": "Ir"}, "method": {"name": "r²SCAN supercell, relaxed in a fixed cell and corrected for its strain", "program": "dft", "known_error": "In pure non-magnetic metals, plain r²SCAN missed 22 measured heats of solution by 0.13 eV on average and up to 0.5, 32 changes of volume by 0.6 Å³ and up to 3.8, with transition metals' the worst, and 18 bindings with a vacancy by 0.07 eV and up to 0.2, and all three heats at saturation were 0.3 to 0.7 eV too high; no compound was checked."}, "notes": ["One atom of Ir took the place of one of Ag or F in a supercell of 48 atoms that repeats every 9.8 Å, and the atoms were relaxed in the fixed cell. Each of two unlike sites was calculated."], "caution": "Some of these results are doubtful; see the notes after them.", "structure": {"cell": {"a": 2.995, "c": 5.723}, "sites": [["Ag", "2d", "1/3", "2/3", 0.3068], ["F", "1a", 0, 0, 0]], "relaxed_in": "r²SCAN", "starting_structure": "a measured one from the Crystallography Open Database"}, "values": {"replaces": "Ag", "heat_of_solution_from_its_element_eV": 2.45, "chemical_potential_of_the_replaced_atom_for_that_heat_from_its_element_eV": -0.2, "heat_of_solution_at_saturation_eV": 2.46, "change_of_volume_Å3_per_solute_atom": -1.2, "solute_moment_μB": 0.9}, "ground_state": {"method": "r²SCAN", "program": "dft", "energy_above_hull_meV_per_atom": 0, "magnetic_order": "none"}, "notes_on_the_results": {"notes": ["Its heat of solution on Ag is 2.45 eV, counted from fcc Ir (space group Fm-3m). That is for the growth of the host that favours the solute most, with a chemical potential, counted from the element at 0 K, of −0.20 eV for Ag, in equilibrium with solid Ag₅F₄ from our own calculations. The heat would be 4.54 eV on F, in the growth that favours each. So those differences needn't be site preferences. The Ir prefers the site of Ag to that of F by 2.48 eV where the host is grown poorest in Ag, and the site of Ag to that of F by 1.89 eV where it is poorest in F. At saturation the heat on Ag is 2.46 eV, with chemical potentials, counted from the elements at 0 K, of 0.00 eV for Ir and −0.19 eV for Ag, in equilibrium with elemental Ir and solid Ag₂IrF₆ from OQMD. That heat depends on how stable solid Ag₂IrF₆ really is, for which only a predicted structure was used. The higher the heat at saturation, the less dissolves.", "With the Ir on Ag, relaxing moves the nearest atoms: 3 F by 0.16 Å inwards; 3 Ag by 0.05 Å inwards on average. The Ir ends 0.05 Å off the site, and as nearest neighbours has 3 F at 2.26 Å and 3 Ag at 2.79 Å. By the cell's stress and the host's bulk modulus, each atom of Ir would shrink the crystal by 1.2 Å³, or 8% of a mean atom's volume. The Ir has a moment of 0.87 μB. A real solute's may fluctuate or be screened, which this calculation can't show, and its size and heat depend on it. The cell has a net moment of 1.19 μB, along the solute's.", "On F the Ir would change the volume by +17.0 Å³, ends 0.72 Å off the site, has a moment of 1.20 μB, and has 2 F at 2.38 Å and 6 Ag at 2.61 to 2.80 Å.", "No site between the atoms was calculated. Each cell was relaxed again after the Ir had been pushed 0.3 Å off its place, so that no symmetry could hold it. That lowered the cell's energy by 0.12 eV for the lone Ir on F, and the results above are for that form. A lower form may still have been missed. Zero-point motion and the entropy of vibrations are left out."]}, "run_times": {"this_property": ["Choice of a supercell: 3 s on 16 vCPUs (AMD EPYC).", "r²SCAN single point, 3 runs (3 atoms, 3,456 k-points): 20 to 23 s each on 4 vCPUs (AMD EPYC), summing to 65 s.", "r²SCAN single point, 6 runs (48 atoms, spin-polarised): from 45 s (3×3×3 k-mesh) to 9.0 min (6×6×6 k-mesh) on 16 vCPUs (AMD EPYC), summing to 21 min.", "r²SCAN relaxation in a fixed cell, 9 runs (48 atoms, 3×3×3 k-mesh): from 21 s (4 steps) to 4.6 min (spin-polarised, 8 steps) on 16 vCPUs (AMD EPYC), summing to 15 min.", "Together these used 9.8 vCPU-hours.", "Its runs, timed or not, include those on the perfect crystal, but not any shared ones behind its elements' energies and its competing phases."]}}